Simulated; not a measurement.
{"title": "HBr splitting its H–Br bond, from starts over Ni and O, on bare NiO(100)", "sort": "an etchant's dissociation", "process": "chemical etching, by neutral molecules or atoms in a vacuum, with no ions, light or solvent", "equation": "the surface + HBr(g) → Br (on 1 Ni) + H (on 1 O)", "notation": "A star marks an atom that is bound to the rest of the solid, a dot a dangling bond, and (g) one molecule or atom in the gas.", "surface": "bare NiO(100).", "molecules": ["HBr, hydrogen bromide"], "series": [{"series": "A molecule parts over two of the surface's atoms (the proton's relay: none; the surface: bare NiO(100); the atoms to which its halves are drawn: Ni and O)", "what_changes": "the etchant", "here": "HBr"}, {"series": "A molecule parts over two of the surface's atoms (the etchant: HBr; the proton's relay: none; the atoms to which its halves are drawn: a cation and O)", "what_changes": "the surface and its site", "here": "bare NiO(100); Ni and O"}], "method": {"slab": "The slab was cut from the bulk crystal, with 3 planes, of which the lowest is held. Its (111) planes of Ni have opposed moments, and the lattice is cubic, at that state's relaxed volume. Its back is bare and relaxed. For this record DFT relaxed all but the 32 held atoms of the slab's 96 (Ni₄₈O₄₈), in a periodic cell of 11.74 by 11.74 Å at 90° (1.38 nm²) that is 20 Å high.", "dft": "Plane-wave PAW DFT, with a cutoff of 540 eV (around which the plane waves fade out), the Γ point alone, Gaussian smearing of 0.01 eV and a dipole correction. Each gas is one molecule in a box, at the same cutoff. Structures were converged on r²SCAN+rVV10's own forces, to 0.03 eV/Å unless a doubt says otherwise, by our optimiser, in which a learned potential only chooses the next point. Each energy is then a single point with a search for lower electronic states, magnetic ones included. The values in HSE06-D3(BJ), rev-vdW-DF2, RPBE and ωB97M-V are such single points on r²SCAN+rVV10's structures, and not those methods' own minima or saddles. RPBE has no dispersion term, so can put a state that dispersion binds, as it does a large adsorbed molecule, far too high.", "search": "Paths were searched with the potential PET-MAD (PET-MAD-S 1.6, learned from r²SCAN without spin), with D3(BJ) added. From 4 choices of reacting atoms it relaxed 128 poses with the bonds half made, tried to climb from 4 of them to saddles, and drove the bonds from 16 other starts, and found 16 paths, repeats included. One of the lowest paths was then tried in DFT. A lower path, or another reaction altogether, may exist. Any barrier between the gas and the path's start wasn't searched for in DFT. Beside those counts, a second search from 23 new starts, with another learned potential, offered DFT no further path.", "zero_point_terms": "They are harmonic, from the vibrations of 12 atoms at and around the reacting bonds, with all the others held."}, "known_errors": ["This sort of step hasn't been checked against measurements. Where 17 saddles from the same search were set against experiments, mostly for small molecules on silicon and metals, r²SCAN+rVV10's energy from the gas was off by 0.38 eV on average (70% of their mean size), and too low in 16.", "In a random 44 steps with a whole barrier, a harder search from another seed moved that by a mean 0.04 eV (3%), and lowered no highest saddle by over 0.05 eV, but in two it found only a barrier 0.3 or 0.5 eV (5 or 48%) higher. Of eight with a partial or stray path, it lowered one by 1.05 eV (75% of those barriers' mean). Of 11 with no barrier, it gave a saddle in one. ", "Energies are electronic ones, extrapolated to no smearing, with no zero-point, thermal or entropy terms and no spin–orbit coupling. They hold for this slab and coverage, and the slab's size wasn't varied for this case."], "doubts": ["No Hubbard U is applied to Ni."], "reacting_bonds": {"mechanism_searched": "The molecule's Br is drawn towards Ni, but may end elsewhere. Its H is drawn towards O, but may end elsewhere.", "site_and_mechanism": "over two bonded atoms", "bonds_to_break": ["Br97–H98"], "pairs_that_the_search_drew_together": ["Ni65–Br97", "O81–H98"]}, "outcome": "No barrier was found along this path. DFT followed it downhill to the reacted state. It starts 0.23 eV below the reactants apart, with the gas's nearest atom 2.6 Å from one of the surface's.", "values": [{"quantity": "barrier from the path's start to its end", "definition": "No saddle was found, in r²SCAN+rVV10. The other methods didn't test that.", "eV": {"r²SCAN+rVV10": 0.0}}, {"quantity": "reaction energy", "definition": "The energy of the path's end less that of the reactants apart. It's negative where the step releases energy. The product is the minimum in which this path ends, and may not be the lowest.", "eV": {"r²SCAN+rVV10": -1.43, "HSE06-D3(BJ)": -1.53, "rev-vdW-DF2": -1.27, "RPBE": -0.79, "ωB97M-V": -1.38}, "agreement": "The slab's 4 methods with dispersion agree on the sign, and span 0.26 eV, or 18% of r²SCAN+rVV10's value. RPBE, without dispersion, has the same sign as r²SCAN+rVV10.", "zero_point_term_to_add_eV": {"r²SCAN+rVV10": 0.14}}], "notes": ["A separate search over sites and conformers found no product of this equation alone that lies more than 0.05 eV below this path's.", "HSE06-D3(BJ)'s values are less sure, since the program warned of the surface before the step and the path's end (dispersion reference change).", "D3's coefficients for Ni switch near these structures, by a step of about 0.07 eV for each such atom, so HSE06-D3(BJ)'s values, and any that build on them, are less sure."], "states": {"about": "All of these are r²SCAN+rVV10's, unless a key names another method. An atom's number is its place in the cell, and a bonded neighbour is any atom within about 1.3 times the sum of the covalent radii, which at a saddle can be a mere contact. Energies count from the surface before the step, with any arriving gas far away. Stiff vibrations are the harmonic ones above 1300 cm⁻¹, of the atoms around the reacting bonds alone. Atoms' moments are Hirshfeld's. A slab's gap and edges are those of the whole thin slab at its k-points, surface states and underside included, so they aren't the material's own. Where a molecule has no bound empty level, its LUMO is a state of its box. The dipole is the whole cell's, and is positive where its positive end is on top.", "in_order": [{"state": "the surface before the step", "is": "a minimum", "bonded_neighbours_Å": {"Ni65": "O49 2.04, O93 2.07, O96 2.07, O84 2.08, O81 2.08", "O81": "Ni33 2.06, Ni73 2.07, Ni74 2.07, Ni66 2.08, Ni65 2.08"}, "bader_charges_e": {"Ni65": 1.25, "O81": -1.25}, "moments_muB": {"cell": 0.0, "Ni1": 1.6, "Ni2": 1.6, "Ni3": 1.6, "Ni4": 1.6}, "gap_eV": {"r²SCAN+rVV10": 1.88, "HSE06-D3(BJ)": 3.6}, "band_edges_from_the_vacuum_eV": {"r²SCAN+rVV10": {"highest_filled": -4.78, "lowest_empty": -2.9}, "HSE06-D3(BJ)": {"highest_filled": -5.6, "lowest_empty": -2.0}}, "dipole_e_Å": 0.0}, {"state": "the arriving gas", "is": "a molecule of HBr", "lengths_Å": {"Br97–H98": 1.42}, "stiff_vibrations_per_cm": [2637], "bonded_neighbours_Å": {"Br97": "H98 1.42", "H98": "Br97 1.42"}, "bader_charges_e": {"Br97": -0.13, "H98": 0.13}, "homo_lumo_gap_eV": {"r²SCAN+rVV10": 6.8, "HSE06-D3(BJ)": 7.31}}, {"state": "the path's start", "is": "no minimum, but the point from which DFT's free relaxation began, as the potential's search placed it", "energy_eV": -0.23, "lengths_Å": {"Br97–H98": 1.43, "Ni65–Br97": 4.11, "O81–H98": 2.63}}, {"state": "the path's end", "is": "a minimum", "energy_eV": -1.43, "lengths_Å": {"Br97–H98": 2.15, "Ni65–Br97": 2.44, "O81–H98": 1.0}, "stiff_vibrations_per_cm": [3063], "bonded_neighbours_Å": {"Ni65": "O96 2.03, O93 2.11, O84 2.12, O49 2.17, Br97 2.44", "O81": "H98 1.00, Ni74 2.05, Ni73 2.16, Ni66 2.17", "Br97": "Ni65 2.44", "H98": "O81 1.00"}, "bader_charges_e": {"Ni65": 1.2, "O81": -1.29, "Br97": -0.64, "H98": 0.58, "sum over the atoms from the gas": -0.05}, "moments_muB": {"cell": 0.0, "Ni1": 1.61, "Ni2": 1.6, "Ni3": 1.6, "Ni4": 1.6}, "gap_eV": {"r²SCAN+rVV10": 1.78, "HSE06-D3(BJ)": 3.61}, "dipole_e_Å": -0.61}]}, "structures": {"about": "Positions in Å of the reacting groups and the atoms that hold them, with the vacuum along +z. The minima and saddles are r²SCAN+rVV10's. The slab is periodic in its plane, so two bonded atoms may be printed a cell apart.", "the path's start": "Ni33 13.20 13.20 8.07; O49 11.74 11.74 8.06; Ni65 11.72 11.73 10.11; Ni66 11.72 14.67 10.10; Ni73 14.66 11.73 10.11; Ni74 14.66 14.67 10.10; O81 13.19 13.20 10.16; O84 13.19 10.27 10.12; O93 10.26 13.20 10.12; O96 10.26 10.26 10.11; Br97 12.66 12.40 14.05; H98 13.02 12.93 12.78", "the path's end": "Ni33 13.18 13.19 8.03; O49 11.74 11.75 8.09; Ni65 11.64 11.66 10.25; Ni66 11.66 14.72 10.11; Ni73 14.71 11.68 10.11; Ni74 14.72 14.74 10.13; O81 13.28 13.30 10.33; O84 13.22 10.26 10.08; O93 10.24 13.23 10.07; O96 10.22 10.23 10.08; Br97 11.90 11.93 12.67; H98 13.07 13.09 11.28"}, "run_times": ["search for the step's paths with the learned potential PET-MAD and D3(BJ) (98 atoms): 345 s on 16 vCPUs (AMD EPYC).", "starts for a second search with the learned potential PET-MAD and D3(BJ) (98 atoms): 130 s on 8 vCPUs (Intel Xeon).", "searches for saddles and their ends with a learned potential, and not DFT (98 atoms): 6 s on one shared H100.", "r²SCAN+rVV10 relaxation, with the learned potential PET-MAD choosing the steps, 2 runs (96 to 98 atoms): 205 to 244 s each on 16 vCPUs (AMD EPYC, Intel Xeon).", "r²SCAN+rVV10 single point, with a search for lower electronic states, 4 runs (96 to 98 atoms): 445 to 1,165 s each on 16 vCPUs (AMD EPYC, Intel Xeon).", "r²SCAN+rVV10 relaxation of a molecule in the DFT code, with the learned potential PET-MAD choosing the steps (2 atoms): 13 s on 8 vCPUs (AMD EPYC).", "r²SCAN+rVV10 single point of a molecule in the DFT code, with a search for lower electronic states (2 atoms): 16 s on 8 vCPUs (AMD EPYC).", "r²SCAN+rVV10 search for saddles and their ends in the DFT code, with the learned potential PET-MAD choosing the steps (98 atoms): 319 s on 16 vCPUs (AMD EPYC).", "search for the lowest product with the learned potential PET-MAD and D3(BJ) (98 atoms): 148 s on 16 vCPUs (Intel Xeon).", "rev-vdW-DF2 single point of a molecule in the DFT code, with a search for lower electronic states (2 atoms): 11 s on 8 vCPUs (AMD EPYC).", "RPBE single point of a molecule in the DFT code, with a search for lower electronic states (2 atoms): 6 s on 8 vCPUs (AMD EPYC).", "HSE06-D3(BJ) single point of a molecule in the DFT code, with a search for lower electronic states (2 atoms): 13 s on 8 vCPUs (AMD EPYC).", "ωB97M-V single point of a molecule in the DFT code, with a search for lower electronic states (2 atoms): 33 s on 8 vCPUs (AMD EPYC).", "rev-vdW-DF2 single point, with a search for lower electronic states, 2 runs (96 to 98 atoms): 523 to 886 s each on 16 vCPUs (AMD EPYC, Intel Xeon).", "RPBE single point, with a search for lower electronic states, 2 runs (96 to 98 atoms): 239 to 277 s each on 16 vCPUs (AMD EPYC, Intel Xeon).", "HSE06-D3(BJ) single point, with a search for lower electronic states (96 atoms): 19 s on one H200.", "ωB97M-V single point, with a search for lower electronic states, 2 runs (96 to 98 atoms): 44 to 48 s each on one H100.", "HSE06-D3(BJ) single point, with a search for lower electronic states (98 atoms): 19 s on one H100.", "r²SCAN+rVV10 force constants by finite differences in the DFT code, 2 runs (96 to 98 atoms): 1,568 to 2,064 s each on 16 vCPUs (AMD EPYC, Intel Xeon).", "r²SCAN+rVV10 force constants by finite differences in the DFT code (2 atoms): 20 s on 8 vCPUs (AMD EPYC)."]}